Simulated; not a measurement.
{"formula": "Sc2HfIr3Ge3", "space_group": "Amm2", "property": "plasma frequency and Fermi velocity", "method": {"name": "r²SCAN", "program": "The DFT code and BoltzTraP2 26.3.1", "known_error": "In our tests on 28 metals, its plasma frequencies missed the measured ones by 13% in the median and were mostly too high, most of all in the magnets Fe and FeSn, at 1.7 and 2.6 times the measured."}, "notes": ["BoltzTraP2 interpolated the bands from 235 irreducible k-points. The sums over the Fermi surface are at 300 K, without spin–orbit coupling. The plasma frequency is Drude's, unscreened. All electrons are taken to have one mean free path λ, which isn't calculated. Correlations that make electrons heavier are left out."], "values": {"plasma_frequency_eV": 3.98, "rms_fermi_velocity_1e5_m_per_s": 5.09, "resistivity_times_mean_free_path_1e-16_ohm_m2": 17.8, "lowest_plasma_frequency_eV": 1.85, "highest_plasma_frequency_eV": 6.35, "resistivity_times_mean_free_path_along_best_axis_1e-16_ohm_m2": 7.9, "resistivity_times_mean_free_path_along_worst_axis_1e-16_ohm_m2": 49.9}, "structure": {"cell": {"a": 3.92, "b": 11.423, "c": 6.587}, "sites": [["Sc", "4d", 0, 0.2122, 0], ["Hf", "2a", 0, 0, 0.3632], ["Ir", "2b", 0.5, 0, 0.0356], ["Ir", "4e", 0.5, 0.1213, 0.6631], ["Ge", "2a", 0, 0, 0.7911], ["Ge", "4e", 0.5, 0.1685, 0.2873]], "relaxed_in": "r²SCAN", "starting_structure": "a calculated one from the Open Quantum Materials Database"}, "ground_state": {"method": "r²SCAN", "program": "dft", "energy_above_hull_meV_per_atom": 0, "magnetic_order": "none"}, "notes_on_the_results": {"notes": ["The plasma frequency is 6.35 eV along a, 1.92 along c and 1.85 along b, with a root mean square of 3.98. On their own k-mesh, these sums have 0.38 states per eV and atom at the Fermi level.", "The resistivity times λ is 7.90 × 10⁻¹⁶ Ω m² along a, 46.7 along c and 49.9 along b, with a harmonic mean of 17.8."]}, "run_times": {"this_property": ["r²SCAN single point with band energies (9 atoms, 300 k-points, bands at 92 k-points): 29 s on 4 vCPUs (AMD EPYC).", "r²SCAN single point with band energies, 2 runs (9 atoms, 300 k-points): 20 s (bands at 235 k-points) and 22 s (bands at 320 k-points) on 16 vCPUs (AMD EPYC).", "BoltzTraP2, band interpolation and Boltzmann transport, 2 runs (9 atoms, 5 bands): 4 s (92 irreducible k-points) and 5 s (235 irreducible k-points) on 4 vCPUs (AMD EPYC).", "Together these used 14 vCPU-minutes."]}}